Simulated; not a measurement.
{"formula": "Rb3Ba2NpS6", "space_group": "C2/m", "property": "magnetic ground state among collinear orders", "method": {"name": "r²SCAN+rVV10", "program": "dft", "known_error": "On compounds of Ce, Yb and the actinides in our tests, it told rightly whether a magnet has a net moment or is an antiferromagnet in 29 of 41, and gave moments to 30 of 43 that have no magnetic order."}, "notes": ["The moments are spins alone, and a site's is that within a sphere whose radius is about 0.4 of its atom's shortest bond.", "A label such as S1 counts that element's sites, in the structure's order.", "The values with spin–orbit coupling rest on a further run, with no atom moved and the spins started along c. All the others leave it out. A small change in an actinide's spin doesn't show that the coupling matters little.", "A partly filled 5f shell has several states in r²SCAN, and a calculation can end in one that is up to 0.1 eV per atom above the lowest, with another gap and another ranking of the magnetic orders.", "The moments on neptunium are the spins alone, without the orbital moment, which opposes the spin and is usually as large or larger. The real moments on neptunium, and their order, may be quite different, or they may vanish.", "r²SCAN puts the filled 5f levels of neptunium too high and the empty ones too low, so the real gap may be much wider than r²SCAN's."], "caution": "Some of these results are doubtful; see the notes after them.", "values": {"magnetic_order": "antiferromagnetic", "kind_of_order_is_decided_in_this_method": false, "net_moment_μB_per_formula_unit": 0.0, "site_moments_μB": {"Np": [2.4, -2.4], "S1": [0.08, -0.08], "S2": [0.07, -0.07]}, "with_spin_orbit": {"sizes_of_spin_moments_μB": {"Np": 2.2}}, "without_it_on_the_same_k_points": {"sizes_of_spin_moments_μB": {"Np": 2.4}}, "list_of_orders": [{"order": "the ground state's order (spins opposed in all of the Np–Np pairs at 7.61 Å and none at 7.96 Å)", "energy_meV_per_magnetic_atom": -0.8}, {"order": "spins opposed in all of the Np–Np pairs at 7.61 Å and all at 7.96 Å", "energy_meV_per_magnetic_atom": -0.7}, {"order": "spins opposed in half of the Np–Np pairs at 7.61 Å and all at 7.96 Å", "energy_meV_per_magnetic_atom": -0.6}, {"order": "spins opposed in half of the Np–Np pairs at 7.61 Å and none at 7.96 Å", "energy_meV_per_magnetic_atom": -0.5}, {"order": "parallel spins", "energy_meV_per_magnetic_atom": 0}]}, "structure": {"cell": {"a": 7.627, "b": 13.172, "c": 7.959, "beta": 108.77}, "sites": [["Rb", "2a", 0, 0, 0], ["Rb", "4g", 0, 0.3272, 0], ["Ba", "4h", 0, 0.1665, 0.5], ["Np", "2d", 0, 0.5, 0.5], ["S", "4i", 0.2851, 0, 0.7025], ["S", "8j", 0.2115, 0.3565, 0.7032]], "relaxed_in": "r²SCAN+rVV10", "starting_structure": "a calculated one from the Alexandria database"}, "ground_state": {"method": "r²SCAN+rVV10", "program": "dft", "energy_above_hull_meV_per_atom": 17}, "notes_on_the_results": {"notes": ["By their coarse meshes of k-points, the list's energies can be several meV off.", "The magnetic order is undecided, since the lowest states are too close to rank with confidence. One of them has a net moment of 2.0 μB per formula unit, and the values are for another. Spins are opposed in all of the Np–Np pairs at 7.61 Å and in none at 7.63 Å. The spins form alternating (010) layers, 6.6 Å apart. With its spins parallel, the net moment is 2.00 μB per formula unit, which counts the spin outside the spheres too. The spins lie 7.6 Å or more apart and hardly couple, so they would be paramagnetic at all but the lowest temperatures.", "This is the lowest state found from seven collinear starts. The list's distances and energies, per Np, are from rougher runs with fewer k-points, on the structure relaxed from parallel spins. With the full k-points, and relaxed only where that promised a gain, this state lies 0.7 meV per Np below parallel spins. Relaxing this order promised next to no gain, so its structure is the one to which the parallel start relaxed. The gap depends on the order: in r²SCAN+rVV10 and on the same k-points, another state, with a net moment of 2.0 μB per formula unit, has a gap that is 0.07 eV narrower. The list leaves out further states, from −0.1 up."]}}